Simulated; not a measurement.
{"formula": "SrCu2GeSe4", "space_group": "Ama2", "property": "second-order optical susceptibility", "method": {"name": "r²SCAN perturbation theory to third order, for the electrons at low frequency with the ions held", "program": "The DFT code, with our own scripts for the figures over directions", "known_error": "In our tests on CdTe, ZnGeP₂, GaAs and ZnO, whose gaps in r²SCAN are under 1.5 eV, the largest entries were 1.2, 1.2, 1.35 and 3.2 times those measured with infrared light (ZnO's by Zu et al., arXiv:2304.14532), and a smaller entry was far rougher."}, "notes": ["The response has local fields but no excitons, and keeps r²SCAN's own gap, which is about 1.0 eV on its k-mesh, though a mesh can miss the band edges.", "d is half of χ⁽²⁾, in Voigt's notation with x, y and z along a, b and c. Symmetry, and Kleinman's at low frequency, gives the entries that aren't listed, and all change sign in the inverted crystal.", "A powder's d is Kurtz and Perry's root mean square over orientations, which ignores phase matching. The largest d is a size, without its sign.", "Copper's filled 3d levels lie too high in r²SCAN, which often makes the gap far too narrow, so the electrons' response may be several times too large.", "The remaining notes are on the crystal's structure and ground state.", "r²SCAN puts Cu's and Ag's filled d levels too high, so such a compound's gap is typically 0.6 to 1.1 eV too narrow, and can close."], "values": {"powder_d_pm_per_V": 30.4, "largest_d_with_pump_and_harmonic_polarised_alike_pm_per_V": 60.1, "light_polarised_for_that_d": "along c", "d_pm_per_V": {"d33": 60.1, "d32": 20.3, "d31": -16.3}, "refractive_indices_for_light_polarised": {"along a": 2.923, "along b": 2.685, "along c": 2.988}, "miller_ratio_pm_per_V": 0.081}, "structure": {"cell": {"a": 10.763, "b": 10.816, "c": 6.57}, "sites": [["Sr", "4a", 0, 0, 0], ["Cu", "8c", 0.1301, 0.2189, 0.4054], ["Ge", "4b", 0.25, 0.3536, 0.903], ["Se", "4b", 0.25, 0.0522, 0.2451], ["Se", "4b", 0.25, 0.3934, 0.2587], ["Se", "8c", 0.0765, 0.2471, 0.7589]], "relaxed_in": "r²SCAN", "starting_structure": "a calculated one from the Materials Project"}, "ground_state": {"method": "r²SCAN", "program": "dft", "energy_above_hull_meV_per_atom": 12, "magnetic_order": "none"}, "notes_on_the_results": {"notes": ["Miller's ratio is the powder's d over the cube of the mean linear susceptibility. The run bounds its own numerical error at 0.08 pm/V in an entry of d."]}, "run_times": {"this_property": ["r²SCAN DFPT Raman tensors and χ⁽²⁾ with their ground state (16 atoms, 48 k-points, 320-point k-mesh for the density and further k-points of its own for the field's response): 21 min on 16 vCPUs (AMD EPYC)."]}}